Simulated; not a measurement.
{"formula": "NpSe2Br2", "space_group": "C2/m", "property": "orbital make-up of the electronic states", "method": {"name": "r²SCAN+rVV10, with Löwdin's projections of the states", "program": "our DFT code", "known_error": "In our tests on 61 crystals, our DFT code and VASP agreed within 0.05 eV on a centre and 1 point on a share nine times in ten, but another choice of orbitals often changes a share by 10 to 60% of itself, and typically moves a centre by 0.1 eV, or by 0.3 for an early metal's d and 0.7 for a metal's p."}, "notes": ["Our DFT code projects the states on free atoms' orbitals, made orthogonal by Löwdin's method, and our own script averages over energy, so counts and shares are approximate.", "A shell's centre is the mean energy of the middle 80% of its filled states, over all its element's atoms, and its marks are the means around their 10% and 90% points. Its count includes its share of the bonds, so a formally empty shell has one too.", "Energies are from the valence-band top, and states are counted down to −12 eV, or −17 for Np 6d, Se 4p and Br 4p. A shell may have gaps between its marks, so its centre is a mean and needn't be a level. Weight in a distant band can pull a mark far out, and the centre too.", "In reality the 5f states of Np are much changed by spin–orbit coupling and by correlation, which are left out, so their figures are only a rough guide.", "The shares of the highest filled and the lowest empty state are means over any states that are degenerate with them. Those within 0.3 eV can differ, since a flatter band nearby can outweigh that state.", "The rest of the states lies in shells that aren't named, such as most elements' outer s, or in no orbital, as between the atoms. Most metals' empty p shells aren't projected on, so their neighbours' counts and shares take in part of that weight.", "The d shell of Np is wide enough to take in part of the neighbours' states, so its weight in the filled states can be too high.", "These states are calculated without spin–orbit coupling, which would split Br 4p and Se 4p.", "The remaining notes are on the crystal's structure and ground state.", "A partly filled 5f shell has several states in r²SCAN, and a calculation can end in one that is up to 0.1 eV per atom above the lowest, with another gap and another ranking of the magnetic orders.", "The ground state's moments on neptunium are the spins alone, without the orbital moments that spin–orbit coupling brings. The real moments on neptunium, and their order, may be quite different, or they may vanish.", "r²SCAN puts the filled 5f levels of neptunium too high and the empty ones too low, so the real gap may be much wider than r²SCAN's, as it was by 1.5 to 2 eV in our tests of three dioxides.", "r²SCAN+rVV10 can choose the wrong magnetic order, or give one to a crystal that really has none."], "caution": "The crystal's structure or ground state is in some doubt; see the notes after the results.", "structure": {"cell": {"a": 7.013, "b": 13.457, "c": 7.066, "beta": 112.85}, "sites": [["Np", "4g", 0, 0.1462, 0], ["Se", "4i", 0.1321, 0, 0.332], ["Se", "4i", 0.3347, 0, 0.1395], ["Br", "8j", 0.2676, 0.2977, 0.2492]], "relaxed_in": "r²SCAN+rVV10", "starting_structure": "a calculated one from the Alexandria database"}, "values": {"filled_shells": {"Np 6d": {"electrons_per_atom": 2.2, "centre_eV": null, "lower_mark_eV": null, "upper_mark_eV": -0.9}, "Np 5f": {"electrons_per_atom": 4.0, "centre_eV": -0.67, "lower_mark_eV": -2.1, "upper_mark_eV": -0.2}, "Se 4p": {"electrons_per_atom": 4.1, "centre_eV": -2.37, "lower_mark_eV": -4.7, "upper_mark_eV": -0.4}, "Br 4p": {"electrons_per_atom": 5.2, "centre_eV": -2.52, "lower_mark_eV": -3.8, "upper_mark_eV": -1.4}}, "shares_within_0.3_eV_of_the_valence_band_top_percent": {"Np 5f": 51, "Se 4p": 34, "Br 4p": 9, "Np 6d": 4, "the rest": 1}, "shares_within_0.3_eV_of_the_conduction_band_bottom_percent": {"Np 5f": 56, "Se 4p": 31, "Np 6d": 7, "Br 4p": 5, "the rest": 1}, "shares_of_the_highest_filled_state_percent": {"Se 4p": 50, "Np 5f": 37, "Br 4p": 7, "Np 6d": 4, "the rest": 1}, "shares_of_the_lowest_empty_state_percent": {"Np 5f": 65, "Se 4p": 25, "Np 6d": 6, "Br 4p": 4, "the rest": 1}}, "ground_state": {"method": "r²SCAN+rVV10", "program": "our DFT code", "energy_above_hull_meV_per_atom": 49, "magnetic_order": "antiferromagnetic"}, "notes_on_the_results": {"notes": ["Part of Np 6d lies far down, among the s bands, which pull its lower mark down to −14.0 eV, and can pull its centre too, which comes out at −4.25 eV, so neither is given as a value.", "The remaining notes are on the crystal's structure and ground state.", "The crystal's relaxation moved far from the starting structure.", "In its magnetic order, a distortion shifts atoms by up to 0.04 Å, which is averaged out in the structure that is given."]}, "run_times": {"this_property": ["Our DFT code, r²SCAN+rVV10 single point with density of states (20 atoms, 60 k-points, 320-point k-mesh for the density of states, spin-polarised): 11 min on 16 vCPUs (Intel Xeon)."]}}